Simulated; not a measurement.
{"formula": "VF4", "space_group": "C2/m", "property": "Bader charges", "method": {"name": "r²SCAN+U+rVV10 (U = 1 eV on V), with Bader's analysis of the density", "program": "our DFT code", "known_error": "In our tests on over 100 crystals, our DFT code's and VASP's mean charges of an element differed by 0.01 e in the median, and by about 0.3 e at most, in perchlorates, where our DFT code's match a calculation with all the electrons."}, "notes": ["Sites are numbered by element in the order of the structure's list, and are given only where an element's atoms differ by 0.05 e or more.", "A Bader charge is not an oxidation state: in a salt it's usually smaller, and in an alloy it also counts how the atoms share the space.", "Our own script averages the atoms' charges, and gives any maximum of the density on a bond between two like atoms of a non-metal or metalloid to those atoms.", "The remaining notes are on the crystal's structure and ground state.", "In our tests on five chlorides and bromides, the gap in r²SCAN with a U was up to 1.5 eV too narrow. We have tested no fluoride, whose gap may be several eV too narrow.", "r²SCAN+U+rVV10 can choose the wrong magnetic order, or give one to a crystal that really has none.", "A U can give moments to a compound with one d electron that really has none, as it does the metal SrVO₃, and VO₂, whose ions really pair."], "caution": "The crystal's structure or ground state is in some doubt; see the notes after the results.", "structure": {"cell": {"a": 9.806, "b": 3.018, "c": 4.617, "beta": 116.52}, "sites": [["V", "2a", 0, 0, 0], ["F", "4i", 0.1173, 0, 0.4125], ["F", "4i", 0.3882, 0, 0.051]], "relaxed_in": "r²SCAN+U+rVV10 (U = 1 eV on V)", "starting_structure": "a calculated one from the Materials Project"}, "values": {"mean_charges_e": {"V": 2.41, "F": -0.6}, "charges_of_unlike_sites_e": {"F1": -0.55, "F2": -0.66}, "mean_basin_volumes_Å3": {"V": 6.9, "F": 13.6}}, "ground_state": {"method": "r²SCAN+U+rVV10", "program": "our DFT code", "energy_above_hull_meV_per_atom": 52, "magnetic_order": "ferromagnetic", "kind_of_order_is_decided_in_this_method": false}, "notes_on_the_results": {"notes": ["The remaining notes are on the crystal's structure and ground state.", "The crystal's relaxation began in space group Pc with 10 atoms in the primitive cell, and ended within 0.03 Å of the higher symmetry of space group C2/m.", "The crystal lies 52 meV per atom above another structure of this formula, a measured one (COD 1539645) in space group P2_1/c.", "The magnetic order is undecided, since the lowest states are too close to rank with confidence."]}, "run_times": {"this_property": ["Our DFT code, r²SCAN+U+rVV10 single point with Bader charges (10 atoms, 288 k-points, spin-polarised): 19 s on 16 vCPUs (Intel Xeon)."]}}